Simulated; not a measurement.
{"formula": "BaLa2TiO5", "space_group": "Immm", "property": "relaxed structure and formation energy", "method": {"name": "r²SCAN+U (U = 1.4 eV on Ti)", "program": "dft", "known_error": "On oxides and halides with a U in our tests, it missed measured formation enthalpies by 0.03 eV per atom and volumes by 1% on average. Its competing phases and elements may have used any of our builds. Put on one zero, their energies agreed within 0.13 meV per atom in nine of ten, but about one magnetic run in fifty ended in another state."}, "notes": ["A learned potential took the relaxation's first steps, and DFT finished it. No distortion of lower symmetry was looked for, except any that an order of spins or orbitals brings, so the crystal may be unstable against one.", "The hull is built from a list of measured and predicted phases of these elements, in the same method. Most of those were relaxed by a learned potential and then loosely by DFT, which in a few left the potential's cell as it was.", "The energies of the metals with a U, and of O₂, F₂ and Cl₂, each have a shift that is fitted to measured formation enthalpies.", "A label such as O1 counts that element's sites, in the structure's order.", "The formation energy is relative to bcc Ba, double hcp La, Ti's fitted energy and O₂'s fitted energy.", "Our list of phases has no other structure of this formula, so none was compared.", "r²SCAN+U can choose the wrong magnetic order, or give one to a crystal that really has none.", "A U can give moments to a compound with one d electron that really has none, as it does the metal SrVO₃, and VO₂, whose ions really pair."], "caution": "Some of these results are doubtful; see the notes after them.", "structure": {"cell": {"a": 4.016, "b": 6.085, "c": 11.538}, "sites": [["Ba", "2a", 0, 0, 0], ["La", "4j", 0.5, 0, 0.2878], ["Ti", "2c", 0.5, 0.5, 0], ["O", "2d", 0.5, 0, 0.5], ["O", "8l", 0, 0.2321, 0.3679]], "relaxed_in": "r²SCAN+U (U = 1.4 eV on Ti)", "before_relaxation": {"source": "a calculated one from the Open Quantum Materials Database", "space_group": "Immm", "cell": {"a": 3.942, "b": 6.006, "c": 11.66}, "sites": [["Ba", "2a", 0, 0, 0], ["La", "4j", 0.5, 0, 0.2881], ["Ti", "2c", 0.5, 0.5, 0], ["O", "2d", 0.5, 0, 0.5], ["O", "8l", 0, 0.2335, 0.3667]]}}, "values": {"formation_energy_eV_per_atom": -3.336, "energy_above_hull_meV_per_atom": 42, "band_gap_eV": 0.0, "states_at_fermi_level_per_eV_per_atom": 0.03, "unenhanced_sommerfeld_coefficient_mJ_per_K2_per_mol_of_atoms": 0.07, "density_g_per_cm3": 6.4, "volume_Å3_per_atom": 15.66, "magnetic_order": "antiferromagnetic", "kind_of_order_is_decided_in_this_method": true, "net_moment_μB_per_formula_unit": 0.0, "dimensions_of_bonding": 3, "is_polar": false, "nearest_neighbours_Å": {"Ti–O": 2.01, "La–O": 2.43, "Ba–O": 3.0}, "neighbours": {"Ba": "10 O (8 at 3.00 and 2 at 3.04 Å)", "La": "7 O (2 at 2.43, 1 at 2.45 and 4 at 2.62 Å)", "Ti": "6 O (2 at 2.01 and 4 at 2.08 Å) [TiO₆ octahedron, angles 86 to 94°]", "O1": "2 Ti at 2.01 Å (180° apart), 2 La at 2.45 Å and 2 Ba at 3.04 Å", "O2": "1 Ti at 2.08 Å, 3 La (1 at 2.43 and 2 at 2.62 Å) and 2 Ba at 3.00 Å"}, "shortest_distances_of_other_pairs_Å": {"La–Ti": 3.17, "Ba–Ti": 3.65, "La–La": 3.75, "Ba–La": 3.88}, "lowest_mixture_of_other_formulas": [{"formula": "La2O3", "space_group": "P-3m1", "share_of_atoms": 0.556, "formation_energy_eV_per_atom": -3.771, "structure_is_from": "the Materials Project"}, {"formula": "Ba2TiO4", "space_group": "P2_1/c", "share_of_atoms": 0.389, "formation_energy_eV_per_atom": -3.299, "structure_is_from": "the Materials Project"}, {"formula": "Ti", "share_of_atoms": 0.056}], "energy_above_that_mixture_meV_per_atom": 42}, "notes_on_the_results": {"notes": ["The states at the Fermi level are averaged over about 0.1 eV. Its bands overlap so little that this average may be what gives it most of them, so they and the Sommerfeld coefficient are only rough.", "Through its 10 O, Ba shares faces with 2 Ba, 4 La and 4 Ti, edges with 4 La, and corners with 2 Ba and 8 La. Through its 7 O, La shares faces with 2 Ba and 2 Ti, edges with 2 Ba and 6 La, and corners with 4 Ba, 1 La and 2 Ti. Through its 6 O, Ti shares faces with 4 Ba and 4 La, and corners with 4 La and 2 Ti (Ti–O–Ti 180°).", "The lowest calculated mixture of competing phases rests on the fitted energy of Ti, with which that metal's compounds are usually off by 0.1 eV for each of its atoms, and seldom by over 0.3. Alloys and other metal-rich compounds of Ti are left out in r²SCAN+U, and one of them might lower the mixture.", "Occupations of the d shells' natural orbitals, out of 1 for each spin, with U = 1.4 eV on Ti: Ti, majority 0.85, 0.24, 0.23, 0.16, 0.13 and minority 0.22 × 2, 0.11 × 3.", "The electrons with a U may settle in several states, and this is the lowest that a search found in this cell.", "It has no gap, as the valence and conduction bands overlap, by at least 0.03 eV.", "The crystal comes out as a metal with its U, which suits insulators: a U favours moments, and an order of charges or orbitals that would open a gap can be missed."]}, "run_times": {"relaxation_and_ground_state": ["The learned potential PET-MAD, first guess at the structure, which DFT may not use (9 atoms): 10 s on 4 vCPUs (Intel Xeon).", "r²SCAN+U single point, 8 runs: from 10 s (9 atoms, 192 k-points, light settings) to 55 s (9 atoms, 240 k-points, spin-polarised, light settings) on 4 vCPUs (AMD EPYC), summing to 3.2 min.", "r²SCAN+U single point, 7 runs (spin-polarised): from 11 s (18 atoms, 96 k-points, light settings) to 27 s (18 atoms, 288 k-points) on 16 vCPUs (AMD EPYC), summing to 2.1 min.", "r²SCAN+U search for the lowest filling of the orbitals, 2 runs (spin-polarised, light settings): 14 s (18 atoms, 8 k-points) and 48 s (9 atoms, 16 k-points) on 4 vCPUs (AMD EPYC).", "r²SCAN+U relaxation, 3 runs (spin-polarised): from 25 s (9 atoms, 288 k-points, 7 steps) to 39 s (9 atoms, 648 k-points, 5 steps) on 16 vCPUs (AMD EPYC), summing to 1.7 min.", "r²SCAN+U single point with band energies, 2 runs (18 atoms, 288 k-points, spin-polarised): 24 s (bands at 10 k-points) and 85 s (bands at 229 k-points) on 16 vCPUs (AMD EPYC).", "Together these used 1.8 vCPU-hours."]}}